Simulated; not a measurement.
{"title": "On SrF₂(111), one Sr atom takes 2 NH₂ in exchange for the surface's halide", "sort": "ligand exchange", "process": "A model of a step in thermal atomic layer etching. Materials and reagents are varied systematically, so this pair needn't be a known or workable etch.", "surface": "SrF₂(111). The reacting atom is one of the top Sr atoms, chosen for its low coordination. It starts with 7 F as neighbours, of which no F is terminal.", "notation": "Each energy is that of its equation's right side less the left, so it's negative where energy is released. What isn't in square brackets is a gas.", "series": [{"series": "On fluorides and fluorinated surfaces, a metal atom takes 2 NH₂ in exchange for the surface's halide", "what_changes": "the surface", "here": "SrF₂(111)"}, {"series": "On the (111) face of a fluorite difluoride, a metal atom takes 2 NH₂ in exchange for the surface's halide", "what_changes": "the compound", "here": "SrF₂"}, {"series": "On SrF₂(111), one Sr atom takes 2 of an anionic ligand in exchange for the surface's halide", "what_changes": "the ligand", "here": "NH₂"}, {"series": "On SrF₂(111), one Sr atom takes one NH₂ after another", "what_changes": "their number", "here": 2}, {"series": "On fluorides and fluorinated surfaces, a metal atom takes as many NH₂ as its valence", "what_changes": "the surface", "here": "SrF₂(111)"}], "method": {"slab": "The slab was cut from the crystal, at r²SCAN+rVV10's lattice, as a stoichiometric and nonpolar one whose ending the learned potential PET-MAD chose. Both its sides were relaxed in r²SCAN+rVV10 before its lowest atoms were held. For this record DFT relaxed all but the 18 held atoms of the slab's 81 (Sr₂₇F₅₄), in a periodic cell of 12.23 by 12.23 Å at 60° (1.29 nm²) that is 27.5 Å high.", "dft": "Plane-wave PAW DFT in our DFT code, with a cutoff of 570 eV (around which the plane waves fade out), the Γ point alone, Gaussian smearing of 0.02 eV and a dipole correction. Each gas is one molecule in a box, at the same cutoff. Structures were converged on r²SCAN+rVV10's own forces, to 0.03 eV/Å unless a doubt says otherwise, by our optimiser, in which a learned potential only chooses the next point. Each energy is then a single point with a search for lower electronic states, magnetic ones included. The values in HSE06-D3(BJ), rev-vdW-DF2, RPBE and ωB97M-V are such single points on r²SCAN+rVV10's structures, and not those methods' own minima or saddles. RPBE has no dispersion term, so can put a state that dispersion binds, as it does a large adsorbed molecule, far too high.", "search": "Each changed surface was searched with the potential PET-MAD-S 1.6, learned from r²SCAN without spin, with D3(BJ) added, in 144 to 480 relaxations from random starts, short hot dynamics, ligands placed anew and hops of anions. Only forms in which every ligand is whole and bonded to the reacting atom, and no other metal atom has moved by over 1.6 Å, were counted. Those counts include a deeper search, from new starts and with more moves of anions, for the surface with 2 NH₂ on its Sr atom and 2 F fewer and the surface without its Sr atom and 2 F. The vacancy was also searched without the limit on moves, which gained 0.1 eV at most. Molecules' shapes and spins were searched with the learned potential OrbMol-v2. DFT relaxed the lowest one or few of each, and its own lowest is given. A lower form may exist.", "crystal": "The bulk crystal is SrF₂ in the space group Fm-3m, relaxed in r²SCAN+rVV10, with a 6×6×6 mesh of k-points."}, "known_errors": ["This sort missed our check against the temperatures at which chlorosilanes and TiCl₄ begin to etch fluoride powders, which tests only an order. Over 17 cases, the energy of an atom's whole removal from one flat face in r²SCAN+rVV10 put 28 of 38 like pairs (74%) in the measured order, where the mark was 75% and chance gives 50%. Those cases rest on seven slabs, and no other ligand or sort of surface was tested.", "A search with twice the effort and another seed led DFT to a form of one of the changed surfaces over 0.1 eV lower in 11 of 46 repeated cases (by up to 1.33 eV). Those repeats were made without any deeper search. On halides, slabs with 1.5 to 2.1 times the atoms changed 12 cases' energies by 0.076 eV on average (2.1% of their mean size), and by at most 0.22. VASP, on the same structures and where it found the same total moments, changed 26 cases' energies by 0.035 eV on average (1.3% of their mean size), and by at most 0.18. A finer k-mesh changed 24 cases' energies by 0.007 eV on average (0.2% of their mean size), and by at most 0.08.", "With two or more ligands on the atom, one search alone can miss a far lower form. ", "Molecules and crystals passed our check of the changes between like cases, against measured or tabulated enthalpies, which include the vibrations that these energies lack. r²SCAN+rVV10's mean errors, with their shares of the enthalpies' mean size, were 0.17 eV (5%) for 19 sublimations of halides, 0.10 eV (9%) for 13 gaseous dimers and adducts, 0.31 eV (33%) for 9 gas reactions that each exchange two to four F for Cl (half of it from InF₃ alone) and 0.33 eV (35%) for 4 reactions that form gaseous acetylacetonates. In the first two groups its values mostly lie above the enthalpies. On r²SCAN+rVV10's structures the four shares were 4, 8, 50 and 52% in HSE06-D3(BJ); 11, 10, 39 and 46% in rev-vdW-DF2; 43, 42, 41 and 53% in RPBE; 4, 5, 35 and 24% in ωB97M-V.", "Energies are electronic ones, extrapolated to no smearing, with no zero-point, thermal or entropy terms and no spin–orbit coupling. They hold for this slab and coverage, and the slab's size wasn't varied for this case.", "These are differences between minima. No barrier was calculated, nor any decomposition of the ligands, and each gas is the one written molecule, though some would condense or form larger ones."], "values": [{"quantity": "energy to take up the last ligand from its acid", "definition": "[the surface with 1 NH₂ on its Sr atom and 1 F fewer] + NH₃ → [the surface with 2 NH₂ on its Sr atom and 2 F fewer] + HF", "eV": {"r²SCAN+rVV10": 2.02, "HSE06-D3(BJ)": 1.91, "rev-vdW-DF2": 1.96, "RPBE": 2.04, "ωB97M-V": 1.97}, "agreement": "The 4 methods with dispersion agree on the sign, and span 0.11 eV, or 5% of r²SCAN+rVV10's value. RPBE, without dispersion, has the same sign as r²SCAN+rVV10."}, {"quantity": "energy for the atom to leave with its ligands", "definition": "[the surface with 2 NH₂ on its Sr atom and 2 F fewer] → [the surface without its Sr atom and 2 F] + Sr(NH₂)₂", "eV": {"r²SCAN+rVV10": 6.12, "HSE06-D3(BJ)": 6.07, "rev-vdW-DF2": 5.58, "RPBE": 4.27, "ωB97M-V": 6.23}, "agreement": "The 4 methods with dispersion agree on the sign, and span 0.65 eV, or 11% of r²SCAN+rVV10's value. RPBE, without dispersion, has the same sign as r²SCAN+rVV10."}, {"quantity": "energy for the atom to leave as its plain halide", "definition": "[the starting surface] → [the surface without its Sr atom and 2 F] + SrF₂", "eV": {"r²SCAN+rVV10": 6.8, "HSE06-D3(BJ)": 6.65, "rev-vdW-DF2": 6.22, "RPBE": 5.05, "ωB97M-V": 6.88}, "agreement": "The 4 methods with dispersion agree on the sign, and span 0.66 eV, or 10% of r²SCAN+rVV10's value. RPBE, without dispersion, has the same sign as r²SCAN+rVV10."}, {"quantity": "energy of the whole removal from this site", "definition": "[the starting surface] + 2 NH₃ → [the surface without its Sr atom and 2 F] + Sr(NH₂)₂ + 2 HF", "eV": {"r²SCAN+rVV10": 10.18, "HSE06-D3(BJ)": 9.92, "rev-vdW-DF2": 9.53, "RPBE": 8.37, "ωB97M-V": 10.19}, "agreement": "The 4 methods with dispersion agree on the sign, and span 0.66 eV, or 6% of r²SCAN+rVV10's value. RPBE, without dispersion, has the same sign as r²SCAN+rVV10."}, {"quantity": "energy of the whole removal from the bulk crystal", "definition": "[one Sr atom's share of the bulk crystal] + 2 NH₃ → Sr(NH₂)₂ + 2 HF", "eV": {"r²SCAN+rVV10": 8.02, "HSE06-D3(BJ)": 7.85, "rev-vdW-DF2": 7.51, "RPBE": 6.61, "ωB97M-V": 7.95}, "agreement": "The 4 methods with dispersion agree on the sign, and span 0.51 eV, or 6% of r²SCAN+rVV10's value. RPBE, without dispersion, has the same sign as r²SCAN+rVV10."}], "states": {"about": "All of these are r²SCAN+rVV10's, unless a key names another method. An atom's number is its place in the cell, and a bonded neighbour is any atom within about 1.3 times the sum of the covalent radii. A slab's gap and edges are those of the whole thin slab at its k-points, surface states and underside included, so they aren't the material's own. Where a molecule has no bound empty level, its LUMO is a state of its box. The dipole is the whole cell's, and is positive where its positive end is on top. Numbers differ from state to state. Positions are those of the reacting atom, its ligands and their bonded neighbours, or of the atoms around a vacancy, with the vacuum along +z.", "each": [{"state": "the starting surface", "formula": "Sr₂₇F₅₄", "bonded_neighbours_Å": {"Sr21": "F45 2.47, F70 2.49, F71 2.49, F65 2.49, F43 2.50, F63 2.50, F44 2.50"}, "bonds_that_tie_it_to_the_surface_Å": {"Sr21": [2.47, 2.49, 2.49, 2.49, 2.5, 2.5, 2.5]}, "bader_charges_e": {"Sr21": 1.72}, "gap_eV": {"r²SCAN+rVV10": 7.2, "HSE06-D3(BJ)": 8.32}, "band_edges_from_the_vacuum_eV": {"r²SCAN+rVV10": {"highest_filled": -8.15, "lowest_empty": -0.95}, "HSE06-D3(BJ)": {"highest_filled": -9.22, "lowest_empty": -0.9}}, "dipole_e_Å": 0.0, "positions_Å": "Sr21 10.19 3.53 13.45; F43 10.19 1.17 12.61; F44 12.23 4.70 12.61; F45 10.19 3.53 10.98; F63 8.15 4.70 12.61; F65 12.23 2.35 14.26; F70 10.19 5.88 14.25; F71 8.15 2.35 14.26"}, {"state": "the surface with 1 NH₂ on its Sr atom and 1 F fewer", "formula": "Sr₂₇NH₂F₅₃", "other_starts_relaxed_by_dft_lie_higher_by_eV": [0.0], "bonded_neighbours_Å": {"Sr21": "F65 2.47, F43 2.48, F45 2.49, F44 2.49, F70 2.49, F63 2.51, N81 2.69"}, "bonds_that_tie_it_to_the_surface_Å": {"Sr21": [2.47, 2.48, 2.49, 2.49, 2.49, 2.51]}, "ligands'_bonds_to_metal_atoms_Å": ["NH₂: N81–Sr19 2.70, N81–Sr21 2.69, N81–Sr24 2.75"], "rise_from_its_starting_place_Å": 0.01, "bader_charges_e": {"Sr21": 1.7, "N81": -1.37, "sum over the ligands": -0.81}, "gap_eV": {"r²SCAN+rVV10": 4.3, "HSE06-D3(BJ)": 5.03}, "dipole_e_Å": 0.02}, {"state": "the surface with 2 NH₂ on its Sr atom and 2 F fewer", "formula": "Sr₂₇N₂H₄F₅₂", "other_starts_relaxed_by_dft_lie_higher_by_eV": [0.0, 0.03, 0.06], "bonded_neighbours_Å": {"Sr21": "F65 2.47, F44 2.48, F43 2.49, F45 2.49, F63 2.49, N83 2.69, N80 2.75"}, "bonds_that_tie_it_to_the_surface_Å": {"Sr21": [2.47, 2.48, 2.49, 2.49, 2.49]}, "ligands'_bonds_to_metal_atoms_Å": ["NH₂: N80–Sr20 2.69, N80–Sr21 2.75, N80–Sr22 2.70", "NH₂: N83–Sr19 2.70, N83–Sr21 2.69, N83–Sr24 2.76"], "rise_from_its_starting_place_Å": 0.01, "bader_charges_e": {"Sr21": 1.69, "N80": -1.37, "N83": -1.37, "sum over the ligands": -1.61}, "gap_eV": {"r²SCAN+rVV10": 4.24, "HSE06-D3(BJ)": 4.97}, "band_edges_from_the_vacuum_eV": {"r²SCAN+rVV10": {"highest_filled": -5.26, "lowest_empty": -1.02}, "HSE06-D3(BJ)": {"highest_filled": -5.94, "lowest_empty": -0.97}}, "dipole_e_Å": 0.0, "positions_Å": "Sr19 6.06 3.52 13.45; Sr20 8.10 7.03 13.46; Sr21 10.24 3.55 13.46; Sr22 12.28 7.06 13.46; Sr24 8.16 0.04 13.46; F43 10.17 1.21 12.61; F44 12.23 4.73 12.60; F45 10.20 3.54 10.97; F63 8.16 4.66 12.63; F65 12.25 2.35 14.24; N80 10.19 5.96 14.78; H81 10.19 6.86 15.28; H82 10.21 5.33 15.58; N83 8.16 2.46 14.78; H84 8.16 1.85 15.60; H85 8.14 3.37 15.25"}, {"state": "NH₃", "formula": "NH₃", "bonded_neighbours_Å": {"H1": "N2 1.01"}, "bader_charges_e": {"H1": 0.35, "N2": -1.05}}, {"state": "HF", "formula": "HF", "bonded_neighbours_Å": {"H1": "F2 0.92"}, "bader_charges_e": {"H1": 0.72, "F2": -0.72}}, {"state": "the surface without its Sr atom and 2 F", "formula": "Sr₂₆F₅₂", "other_starts_relaxed_by_dft_lie_higher_by_eV": [0.28, 0.48], "bonded_neighbours_Å": {"F62": "Sr20 2.35, Sr19 2.44, Sr18 2.46", "F42": "Sr26 2.36, Sr23 2.44, Sr8 2.46", "F43": "Sr21 2.41, Sr24 2.41, Sr9 2.51", "F44": "Sr9 2.38, Sr18 2.38, Sr8 2.38", "F68": "Sr19 2.34, Sr23 2.34", "Sr20": "F62 2.35, F50 2.39, F51 2.41, F69 2.43, F52 2.46, F65 2.49", "Sr26": "F42 2.36, F50 2.38, F53 2.41, F63 2.43, F56 2.46, F65 2.48", "Sr24": "F58 2.36, F61 2.40, F43 2.41, F67 2.44, F56 2.46, F64 2.47"}, "gap_eV": {"r²SCAN+rVV10": 5.98, "HSE06-D3(BJ)": 7.01}, "dipole_e_Å": 0.24, "positions_Å": "Sr20 8.00 7.05 13.36; Sr24 8.29 14.25 13.37; Sr26 6.03 10.44 13.36; F42 4.12 11.61 12.62; F43 6.28 15.40 12.67; F44 10.20 3.54 10.73; F62 8.04 4.81 12.62; F68 7.66 2.07 14.63"}, {"state": "Sr(NH₂)₂", "formula": "SrN₂H₄", "bonded_neighbours_Å": {"Sr1": "N5 2.29, N2 2.29"}, "bader_charges_e": {"Sr1": 1.59, "N2": -1.41, "N5": -1.41}, "homo_lumo_gap_eV": {"r²SCAN+rVV10": 2.9, "HSE06-D3(BJ)": 3.18}, "positions_Å": "Sr1 9.36 7.22 8.76; N2 10.56 8.72 7.52; H3 11.56 8.89 7.48; H4 10.18 9.39 6.86; N5 7.08 7.12 8.58; H6 6.51 7.71 7.97; H7 6.40 6.52 9.04"}, {"state": "SrF₂", "formula": "SrF₂", "bonded_neighbours_Å": {"Sr1": "F3 2.11, F2 2.11"}, "bader_charges_e": {"Sr1": 1.68, "F3": -0.84}}]}, "run_times": ["r²SCAN+rVV10 relaxation in our DFT code, with the learned potential PET-MAD choosing the steps, 13 runs (78 to 85 atoms): 25 to 104 s each on 16 vCPUs (AMD EPYC, Intel Xeon).", "r²SCAN+rVV10 single point in our DFT code, with a search for lower electronic states, 13 runs (78 to 85 atoms): 33 to 178 s each on 16 vCPUs (AMD EPYC, Intel Xeon).", "search for low forms with the learned potential PET-MAD and D3(BJ), 7 runs (78 to 85 atoms): 745 to 2,594 s each on 16 vCPUs (AMD EPYC, Intel Xeon).", "search for low forms with the learned potential PET-MAD and D3(BJ) (81 atoms): 1,567 s on 32 vCPUs (AMD EPYC).", "rev-vdW-DF2 single point in our DFT code, with a search for lower electronic states, 5 runs (78 to 85 atoms): 29 to 57 s each on 16 vCPUs (AMD EPYC, Intel Xeon).", "RPBE single point in our DFT code, with a search for lower electronic states, 5 runs (78 to 85 atoms): 20 to 79 s each on 16 vCPUs (AMD EPYC, Intel Xeon).", "HSE06-D3(BJ) single point in our DFT code, with a search for lower electronic states, 3 runs (78 to 81 atoms): 13 to 14 s each on one H200.", "ωB97M-V single point in our DFT code, with a search for lower electronic states, 2 runs (78 to 81 atoms): 20 to 23 s each on one H200.", "HSE06-D3(BJ) single point in our DFT code, with a search for lower electronic states, 2 runs (83 to 85 atoms): 14 to 15 s each on one H100.", "ωB97M-V single point in our DFT code, with a search for lower electronic states, 3 runs (78 to 85 atoms): 22 to 37 s each on one H100.", "search for a molecule's low forms with the learned potential OrbMol-v2, 4 runs (2 to 7 atoms): 8 to 21 s each on 8 vCPUs (AMD EPYC).", "r²SCAN+rVV10 relaxation of a molecule in our DFT code, with the learned potential OrbMol-v2 choosing the steps, 4 runs (2 to 7 atoms): 12 to 34 s each on 16 vCPUs (AMD EPYC, Intel Xeon).", "r²SCAN+rVV10 single point of a molecule in our DFT code, with a search for lower electronic states, 4 runs (2 to 7 atoms): 29 to 81 s each on 8 vCPUs (AMD EPYC, Intel Xeon).", "rev-vdW-DF2 single point of a molecule in our DFT code, with a search for lower electronic states, 4 runs (2 to 7 atoms): 18 to 50 s each on 8 vCPUs (AMD EPYC, Intel Xeon).", "RPBE single point of a molecule in our DFT code, with a search for lower electronic states, 4 runs (2 to 7 atoms): 9 to 29 s each on 8 vCPUs (AMD EPYC, Intel Xeon).", "HSE06-D3(BJ) single point of a molecule in our DFT code, with a search for lower electronic states, 4 runs (2 to 7 atoms): 19 to 56 s each on 8 vCPUs (AMD EPYC, Intel Xeon).", "ωB97M-V single point of a molecule in our DFT code, with a search for lower electronic states, 3 runs (2 to 4 atoms): 66 to 191 s each on 8 vCPUs (AMD EPYC, Intel Xeon).", "a run of our DFT code that needed more memory (7 atoms): 101 s on 8 vCPUs (Intel Xeon).", "ωB97M-V single point of a molecule in our DFT code, with a search for lower electronic states (7 atoms): 17 s on one H100.", "r²SCAN+rVV10 single point of the bulk crystal in our DFT code, with a search for lower electronic states (3 atoms): 4 s on 16 vCPUs (AMD EPYC).", "rev-vdW-DF2 single point of the bulk crystal in our DFT code, with a search for lower electronic states (3 atoms): 4 s on 16 vCPUs (AMD EPYC).", "RPBE single point of the bulk crystal in our DFT code, with a search for lower electronic states (3 atoms): 3 s on 16 vCPUs (AMD EPYC).", "HSE06-D3(BJ) single point of the bulk crystal in our DFT code, with a search for lower electronic states (3 atoms): 30 s on 16 vCPUs (AMD EPYC).", "ωB97M-V single point of the bulk crystal in our DFT code, with a search for lower electronic states (3 atoms): 18 s on one H200."]}